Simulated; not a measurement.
{"formula": "TlSeS2", "space_group": "P1", "property": "band gap", "method": {"name": "HSE06, without phonons or spin–orbit coupling, but for the values that name the coupling", "program": "dft", "known_error": "In our tests on 150 semiconductors to which it gave 1 to 4 eV, HSE06 missed the measured gap by 0.3 eV on average, and was up to about 1 eV too narrow in ionic ones."}, "notes": ["The change that spin–orbit coupling makes to the gap is from HSE06 made self-consistent with it.", "In our tests on 16 gaps under 4 eV, HSE06 with the coupling was 0.2 eV narrower than measured on average, and it can be 1 eV narrower in an ionic crystal.", "Coordinates of k are in the reciprocal axes of the conventional cell."], "caution": "The crystal's structure or ground state is in some doubt; see the notes after the results.", "values": {"band_gap_eV": 1.32, "gap_type": "indirect", "valence_top_at": "Γ", "conduction_bottom_at": "zone-boundary point k = (0, 0.5, −0.5)", "least_direct_gap_eV": 1.82, "least_direct_gap_at": "zone-boundary point k = (0, 0.5, −0.5)", "band_gap_with_spin_orbit_eV": 1.26, "least_direct_gap_with_spin_orbit_eV": 1.76}, "structure": {"cell": {"a": 5.847, "b": 6.327, "c": 6.887, "alpha": 88.32, "beta": 64.7, "gamma": 77.79}, "sites": [["Tl", "1a", 0, 0, 0], ["Tl", "1a", 0.4476, 0.4327, 0.3764], ["Se", "1a", 0.0538, 0.5473, 0.1681], ["Se", "1a", 0.6244, 0.8063, 0.8377], ["S", "1a", 0.3147, 0.915, 0.5013], ["S", "1a", 0.3651, 0.3594, 0.8702], ["S", "1a", 0.661, 0.8983, 0.5135], ["S", "1a", 0.7074, 0.4423, 0.8284]], "relaxed_in": "r²SCAN+rVV10", "starting_structure": "a calculated one from the Alexandria database"}, "ground_state": {"method": "r²SCAN+rVV10", "program": "dft", "energy_above_hull_meV_per_atom": 71, "band_gap_eV": 0.84, "band_gap_with_spin_orbit_eV": 0.79, "magnetic_order": "none"}, "notes_on_the_results": {"notes": ["The remaining notes are on the crystal's structure and ground state.", "The crystal's strongest bonds, judged by their lengths, formed layers before its relaxation, and now form a three-dimensional network."]}, "run_times": {"this_property": ["HSE06 single point with band energies (8 atoms, 80 k-points, bands at 7 k-points): 21 s on 16 vCPUs (AMD EPYC 9R45).", "HSE06 single point with band energies (8 atoms, 3×3×3 k-mesh, bands at 1 k-point): 11 s on 16 vCPUs (AMD EPYC).", "HSE06+SOC single point with band energies (8 atoms, 3×3×3 k-mesh, bands at 1 k-point): 90 s on 16 vCPUs (AMD EPYC).", "Together these used 33 vCPU-minutes."]}}